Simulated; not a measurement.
{"formula": "C18H14ClNO3", "space_group": "P2_1", "property": "band gap", "method": {"name": "HSE06, without phonons or spin–orbit coupling, but for the values that name the coupling", "program": "dft", "known_error": "In our tests on crystals of molecules or rare-gas atoms, HSE06's gap was 2 to 4.6 eV narrower than our G₀W₀'s and 3.8 narrower than one measured band gap, though 0.3 above one edge of absorption."}, "notes": ["HSE06's band edges were sought on its k-mesh, at points where the ground state's bands lie at or near their edges, and where its own levels pointed to a narrower gap. So a place that symmetry doesn't fix is usually taken from those bands, and is only rough.", "Coordinates of k are in the reciprocal axes of the conventional cell."], "structure": {"cell": {"a": 9.716, "b": 6.52, "c": 11.395, "beta": 93.08}, "sites": [["C", "2a", 0.0142, -0.0158, 0.3766], ["C", "2a", 0.0299, 0.3405, 0.3241], ["C", "2a", 0.1129, 0.8563, 0.6771], ["C", "2a", 0.0951, 0.1541, 0.351], ["C", "2a", 0.1285, 0.5, 0.6256], ["C", "2a", 0.1114, 0.8637, -0.0244], ["C", "2a", 0.1926, 0.686, 0.6527], ["C", "2a", 0.2273, 0.9089, 0.1736], ["C", "2a", 0.2448, 0.2804, 0.9386], ["C", "2a", 0.2502, 0.1448, 0.3543], ["C", "2a", 0.2495, 0.1708, 0.0428], ["C", "2a", 0.3196, -0.0052, 0.4413], ["C", "2a", 0.3145, 0.0781, 0.2374], ["C", "2a", 0.3249, 0.4579, 0.9355], ["C", "2a", 0.3273, 0.2349, 0.1431], ["C", "2a", 0.4047, 0.5243, 0.033], ["C", "2a", 0.4049, 0.4114, 0.1372], ["C", "2a", 0.455, 0.9493, 0.3903], ["H", "2a", 0.0169, 0.9418, 0.9446], ["H", "2a", 0.0617, 0.8383, 0.3994], ["H", "2a", 0.0861, 0.7173, 0.0146], ["H", "2a", 0.0917, 0.4739, 0.3052], ["H", "2a", 0.1621, 1.0029, 0.6962], ["H", "2a", 0.1744, 0.8372, 0.9007], ["H", "2a", 0.1909, 0.3688, 0.6043], ["H", "2a", 0.1837, 0.2299, 0.8616], ["H", "2a", 0.2645, 0.8492, 0.4455], ["H", "2a", 0.3038, 0.6974, 0.653], ["H", "2a", 0.2909, 0.298, 0.3743], ["H", "2a", 0.3264, 0.5443, 0.8544], ["H", "2a", 0.3351, 0.0567, 0.5296], ["H", "2a", 0.4662, 0.6624, 0.0297], ["O", "2a", 0.1988, 0.7427, 0.2136], ["O", "2a", 0.441, 0.3806, 0.5631], ["O", "2a", 0.448, 0.996, 0.2736], ["N", "2a", 0.1872, 0.9822, 0.0644], ["Cl", "2a", 0.4947, 0.9934, 0.742]], "relaxed_in": "r²SCAN+rVV10", "starting_structure": "a measured one from the Crystallography Open Database"}, "values": {"band_gap_eV": 4.36, "gap_type": "indirect, but nearly direct", "valence_top_at": "zone-boundary point k = (0.5, 0, −0.5)", "conduction_bottom_at": "near k = (0.5, 0.25, 0)", "least_direct_gap_eV": 4.38, "least_direct_gap_at": "zone-boundary point k = (0.5, 0, −0.5)", "band_gap_with_spin_orbit_eV": 4.36}, "ground_state": {"method": "r²SCAN+rVV10", "program": "dft", "energy_above_hull_meV_per_atom": 234, "band_gap_eV": 3.55, "magnetic_order": "none"}, "notes_on_the_results": {"notes": ["Spin–orbit coupling doesn't change the gap in r²SCAN on this structure, and so is taken not to change HSE06's.", "The remaining notes are on the crystal's structure and ground state.", "Its volume ends 8% smaller than in the measured structure from which it began. The calculation leaves out thermal and zero-point expansion."]}, "run_times": {"this_property": ["HSE06 single point with band energies (74 atoms, 12 k-points, bands at 7 k-points): 59 s on 32 vCPUs (Intel Xeon).", "r²SCAN single point, 2 runs (74 atoms): 9 s (18 k-points) and 24 s (60 k-points) on 16 vCPUs (AMD EPYC).", "r²SCAN single point with band energies, 2 runs (74 atoms, 18 k-points): 28 s (bands at 46 k-points) and 2.1 min (bands at 37 k-points) on 16 vCPUs.", "r²SCAN+SOC single point with band energies (74 atoms, 18 k-points, with a search for the band edges over many further k-points): 2.9 min on 16 vCPUs (AMD EPYC).", "Together these used 2.1 vCPU-hours.", "Of these, the runs added for a study of the band edges with spin–orbit coupling (methods run: r²SCAN, r²SCAN+SOC) used 97 vCPU-minutes.", "A calculation may also rest on runs that weren't added for it."]}}